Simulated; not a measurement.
{"formula": "SbAsO3", "space_group": "P2_1/c", "property": "refractive index and optical absorption", "method": {"name": "r²SCAN+rVV10 by independent particles, moved to HSE06's gap, without excitons, local fields, phonons or spin–orbit coupling", "program": "dft", "known_error": "In our tests on 54 crystals with direct gaps over 1.2 eV, it missed the refractive index measured below the gap by 3% on average, while Abbe numbers were about a quarter too high, and absorption near the edge was often only half the measured."}, "notes": ["Local fields would lower the index and the absorption most for light polarised perpendicular to its layers. In our tests on four layered semiconductors, that index less the one within the layers was 0.2 to 0.6 too high, so a large birefringence may be half the real one, and a small one many times too small or of the wrong sign. If p, d or f levels of Sb form a band edge, spin–orbit coupling mixes them, which can brighten a weak or forbidden transition, though not one that parity forbids, and can shrink the spread between polarisations.", "Coordinates of k are in the reciprocal axes of the conventional cell.", "The remaining notes are on the crystal's structure and ground state.", "The gap in r²SCAN+rVV10 is typically 20 to 30% too narrow, by our tests."], "structure": {"cell": {"a": 4.553, "b": 13, "c": 6.735, "beta": 127.26}, "sites": [["Sb", "4e", 0.1846, 0.1444, 0.1772], ["As", "4e", 0.2801, 0.094, 0.7442], ["O", "4e", 0.0162, 0.5935, 0.6658], ["O", "4e", 0.1369, 0.2102, 0.5687], ["O", "4e", 0.3452, 0.6396, 0.4526]], "relaxed_in": "r²SCAN+rVV10", "starting_structure": "a measured one from the Crystallography Open Database"}, "values": {"refractive_index_at_long_wavelengths": 2.07, "electronic_permittivity": 4.28, "refractive_index_at_589_nm": 2.13, "refractive_index_at_589_nm_by_polarisation": {"at 62° from c": 2.09, "along b": 2.14, "at 25° from a": 2.17}, "birefringence_at_long_wavelengths": 0.076, "birefringence_at_589_nm": 0.087, "abbe_number": 24, "onset_of_direct_absorption_at_1_per_μm_eV": 4.61, "onset_above_band_gap_eV": 0.11, "onset_of_direct_absorption_at_10_per_μm_eV": 4.86, "direct_absorption_at_589_nm_per_μm": 0, "efficiency_of_an_ideal_solar_cell_0.5_μm_thick_by_direct_absorption_percent": 0.0}, "ground_state": {"method": "r²SCAN+rVV10", "program": "dft", "energy_above_hull_meV_per_atom": 0, "magnetic_order": "none"}, "notes_on_the_results": {"notes": ["Every transition is moved up by 0.71 eV, which makes the least direct gap 4.59 eV, as in HSE06. The band gap in HSE06 is 4.50 eV, and without phonons nothing is absorbed between the two.", "The transition across r²SCAN+rVV10's least direct gap, at a point near k = (0.46, 0, −0.69), is weak: its Kane energy 2|p|²/m is 0.44 eV, as a mean over polarisations. The first transition at that point whose mean Kane energy is 1 eV or more lies 0.28 eV higher.", "Some polarisation reaches 1 per μm at 4.59 eV, and at 4.82 eV all of them do, a spread of 0.24 eV. The first polarisation lies at 4° from c and the last nearly perpendicular to the bc plane, 89° apart.", "Up to 12 eV, the mean ε₂, smoothed, has peaks of 6.3 at 5.8 eV and 5.9 at 6.8 eV.", "The onsets share the error of HSE06's gap. In our tests on crystals other than halides to which it gave 4 to 6 eV, HSE06 missed 14 measured band gaps by 0.4 eV on average, nearly always too narrow, and 28 edges of absorption by as much, either way."]}, "run_times": {"this_property": ["HSE06 single point with band energies (20 atoms, 16 k-points, bands at 3 k-points): 22 s on 16 vCPUs (AMD EPYC).", "r²SCAN+rVV10 single point with independent-particle optics, 2 runs (20 atoms, 60 k-points): 16 s (1 k-point for the optics, 37 empty bands) and 93 s (66 empty bands) on 16 vCPUs (AMD EPYC).", "Together these used 35 vCPU-minutes."]}}